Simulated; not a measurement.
{"material": "amorphous Nb₀.₆Zr₀.₄O₂.₃ on 4H-SiC", "family": "amorphous insulators on GaN and silicon carbide", "design": {"channel": "4H-SiC", "host": "Nb", "guest": "Zr", "share": 0.4, "nitrogen": 0}, "what": "one periodic stack of amorphous Nb₀.₆Zr₀.₄O₂.₃ and 4H-SiC(0001), with two interfaces", "formula": "Nb18Zr12C120H24O81Si120", "method": "Quenched from the melt with the learned potential PET-MAD, and partly relaxed in r²SCAN with the channel's inner planes held. The barriers use this stack's line-up, HSE06 edges for the channel, and dielectric-dependent PBE0 edges for the vibrating glass. The channel is two mirrored halves, whose backs are capped with hydrogen and face each other across a gap.", "check_against_measurements": {"summary": "Barriers for holes were compared with 18 photoemission values from three groups, mostly of simple oxides on GaN. A change of insulator within one group's values was 0.63 eV off, against 1.03 eV for predicting no change, but among the metal oxides alone it was hardly better than predicting no change. Barriers for electrons failed the same check (1.6 eV off, no better than no change), and oxynitrides, the interface's own dipole and the other properties are unchecked.", "properties": {"barrier for holes": {"bar": "missed, with an error in a change of 0.63 eV, where 0.5 was allowed and predicting no change gives 1.03", "least_change_taken_as_resolved": "0.65 eV"}}, "failed": {"barrier for electrons": "an error in a change of 1.63 eV, against a bar of 0.50 and 1.60 for predicting no change"}}, "known_limit": "Against 12 measured cases on GaN and SiC, ten of this method's conduction edges were within about 0.8 eV, as often high as low. MgO's was about 3 eV too low, and that of an oxide of Al and Ti 1.5 eV too high. So a change in the barrier for electrons between insulators was no better than predicting none.", "caveats": ["By our own rule, a cell is partly crystallised if its cations' strongest Bragg peak is over half a perfect crystal's. Glassy ones have 0.15 to 0.4 of it, and some lie between.", "The hybrid's gaps of these glasses can miss those of real films by about 2 eV either way. Silica's is 9.9 eV against a measured 8.9 (Afanas'ev and Stesmans, 2000), and MgO's barriers on GaN are 2.3 eV for holes and 0.1 for electrons, against a measured 1.2 and 2.8 (Supardan and colleagues, 2019)."], "quench_ps": 13.8, "partly_crystallised": false, "strongest_bragg_peak_of_the_cations": 0.281, "barriers_ev": {"electrons": 0.092, "holes": 1.946}, "r2scan_gap_at_one_k_point_ev": 2.267, "largest_force_left_ev_angstrom": 0.606, "structure_from_learned_potential": {"lattice_angstrom": [[9.228, 5.328, 0.0], [-9.228, 5.328, 0.0], [0.0, 0.0, 49.796]], "sites_fractional": [["Si", 0.9983, 0.501, 0.55], ["Si", 0.1639, 0.8347, 0.5505], ["Si", 0.9979, 0.9991, 0.5513], ["Si", 0.1641, 0.3347, 0.5499], ["Si", 0.3317, 0.6686, 0.5506], ["Si", 0.3278, 0.1666, 0.5507], ["Si", 0.4963, 0.498, 0.5488], ["Si", 0.6638, 0.8342, 0.5512], ["Si", 0.494, 0.9979, 0.5517], ["Si", 0.6637, 0.3351, 0.5507], ["Si", 0.8298, 0.6676, 0.5499], ["Si", 0.8353, 0.1714, 0.5513], ["C", 0.1653, 0.6686, 0.538], ["C", 0.3303, 0.001, 0.5381], ["C", 0.1623, 0.1669, 0.5378], ["C", 0.3305, 0.5012, 0.5376], ["C", 0.4981, 0.8342, 0.538], ["C", 0.496, 0.3311, 0.5373], ["C", 0.6637, 0.6675, 0.5376], ["C", 0.832, 0.0013, 0.5389], ["C", 0.6642, 0.1661, 0.5394], ["C", 0.8318, 0.5012, 0.5377], ["C", 0.9977, 0.8336, 0.5379], ["C", 0.9994, 0.3356, 0.5371], ["Si", 0.1665, 0.6671, 0.4999], ["Si", 0.3329, 0.0002, 0.5001], ["Si", 0.1657, 0.1665, 0.4999], ["Si", 0.3326, 0.5003, 0.4997], ["Si", 0.4998, 0.8336, 0.5001], ["Si", 0.4991, 0.3324, 0.4997], ["Si", 0.6663, 0.6671, 0.4998], ["Si", 0.8332, 0.0004, 0.5005], ["Si", 0.6661, 0.1662, 0.5006], ["Si", 0.8331, 0.5001, 0.4999], ["Si", 0.9997, 0.8335, 0.4999], ["Si", 0.9999, 0.3335, 0.4996], ["C", 0.1667, 0.5, 0.4872], ["C", 0.3333, 0.8333, 0.4872], ["C", 0.1667, 1.0, 0.4872], ["C", 0.3333, 0.3333, 0.4872], ["C", 0.5, 0.6667, 0.4872], ["C", 0.5, 0.1667, 0.4872], ["C", 0.6667, 0.5, 0.4872], ["C", 0.8333, 0.8333, 0.4872], ["C", 0.6667, 1.0, 0.4872], ["C", 0.8333, 0.3333, 0.4872], ["C", 0.0, 0.6667, 0.4872], ["C", 0.0, 0.1667, 0.4872], ["Si", 0.1667, 0.5, 0.4492], ["Si", 0.3333, 0.8333, 0.4492], ["Si", 0.1667, 1.0, 0.4492], ["Si", 0.3333, 0.3333, 0.4492], ["Si", 0.5, 0.6667, 0.4492], ["Si", 0.5, 0.1667, 0.4492], ["Si", 0.6667, 0.5, 0.4492], ["Si", 0.8333, 0.8333, 0.4492], ["Si", 0.6667, 1.0, 0.4492], ["Si", 0.8333, 0.3333, 0.4492], ["Si", 0.0, 0.6667, 0.4492], ["Si", 0.0, 0.1667, 0.4492], ["C", 0.1667, 0.6667, 0.4365], ["C", 0.3333, 0.0, 0.4365], ["C", 0.1667, 0.1667, 0.4365], ["C", 0.3333, 0.5, 0.4365], ["C", 0.5, 0.8333, 0.4365], ["C", 0.5, 0.3333, 0.4365], ["C", 0.6667, 0.6667, 0.4365], ["C", 0.8333, 0.0, 0.4365], ["C", 0.6667, 0.1667, 0.4365], ["C", 0.8333, 0.5, 0.4365], ["C", 0.0, 0.8333, 0.4365], ["C", 0.0, 0.3333, 0.4365], ["Si", 0.1667, 0.6667, 0.3986], ["Si", 0.3333, 0.0, 0.3986], ["Si", 0.1667, 0.1667, 0.3986], ["Si", 0.3333, 0.5, 0.3986], ["Si", 0.5, 0.8333, 0.3986], ["Si", 0.5, 0.3333, 0.3986], ["Si", 0.6667, 0.6667, 0.3986], ["Si", 0.8333, 0.0, 0.3986], ["Si", 0.6667, 0.1667, 0.3986], ["Si", 0.8333, 0.5, 0.3986], ["Si", 0.0, 0.8333, 0.3986], ["Si", 0.0, 0.3333, 0.3986], ["C", 1.0, 0.5, 0.3861], ["C", 0.1667, 0.8333, 0.3861], ["C", 0.0, 0.0, 0.3861], ["C", 0.1667, 0.3333, 0.3861], ["C", 0.3333, 0.6667, 0.3861], ["C", 0.3333, 0.1667, 0.3861], ["C", 0.5, 0.5, 0.3861], ["C", 0.6667, 0.8333, 0.3861], ["C", 0.5, 1.0, 0.3861], ["C", 0.6667, 0.3333, 0.3861], ["C", 0.8333, 0.6667, 0.3861], ["C", 0.8333, 0.1667, 0.3861], ["Si", 1.0, 0.5, 0.3481], ["Si", 0.1667, 0.8333, 0.3481], ["Si", 0.0, 0.0, 0.3481], ["Si", 0.1667, 0.3333, 0.3481], ["Si", 0.3333, 0.6667, 0.3481], ["Si", 0.3333, 0.1667, 0.3481], ["Si", 0.5, 0.5, 0.3481], ["Si", 0.6667, 0.8333, 0.3481], ["Si", 0.5, 1.0, 0.3481], ["Si", 0.6667, 0.3333, 0.3481], ["Si", 0.8333, 0.6667, 0.3481], ["Si", 0.8333, 0.1667, 0.3481], ["C", 0.1667, 0.6667, 0.3354], ["C", 0.3333, 0.0, 0.3354], ["C", 0.1667, 0.1667, 0.3354], ["C", 0.3333, 0.5, 0.3354], ["C", 0.5, 0.8333, 0.3354], ["C", 0.5, 0.3333, 0.3354], ["C", 0.6667, 0.6667, 0.3354], ["C", 0.8333, 0.0, 0.3354], ["C", 0.6667, 0.1667, 0.3354], ["C", 0.8333, 0.5, 0.3354], ["C", 0.0, 0.8333, 0.3354], ["C", 0.0, 0.3333, 0.3354], ["H", 0.1667, 0.6667, 0.3139], ["H", 0.3333, 0.0, 0.3139], ["H", 0.1667, 0.1667, 0.3139], ["H", 0.3333, 0.5, 0.3139], ["H", 0.5, 0.8333, 0.3139], ["H", 0.5, 0.3333, 0.3139], ["H", 0.6667, 0.6667, 0.3139], ["H", 0.8333, 0.0, 0.3139], ["H", 0.6667, 0.1667, 0.3139], ["H", 0.8333, 0.5, 0.3139], ["H", 0.0, 0.8333, 0.3139], ["H", 0.0, 0.3333, 0.3139], ["Si", 0.0005, 0.5067, 0.9984], ["Si", 0.1658, 0.8379, 0.9997], ["Si", 0.0035, 0.0037, 0.9998], ["Si", 0.1707, 0.3384, 0.0004], ["Si", 0.3338, 0.6678, 0.002], ["Si", 0.3362, 0.171, 0.0013], ["Si", 0.5005, 0.5045, 0.0008], ["Si", 0.666, 0.8333, 0.9996], ["Si", 0.4955, 0.9937, 0.9994], ["Si", 0.6636, 0.3319, 0.9997], ["Si", 0.8334, 0.6703, 0.0], ["Si", 0.8319, 0.1633, 0.9981], ["C", 0.1661, 0.6702, 0.0125], ["C", 0.3334, 0.0017, 0.0126], ["C", 0.1681, 0.1702, 0.0129], ["C", 0.3338, 0.5016, 0.0138], ["C", 0.5014, 0.8337, 0.0134], ["C", 0.5014, 0.337, 0.0131], ["C", 0.6675, 0.669, 0.0129], ["C", 0.8344, 0.0005, 0.0119], ["C", 0.6653, 0.1645, 0.0112], ["C", 0.8316, 0.5004, 0.0117], ["C", 0.9999, 0.8358, 0.0128], ["C", 0.9988, 0.3352, 0.0104], ["Si", 0.1661, 0.6673, 0.0504], ["Si", 0.3334, 0.9999, 0.0505], ["Si", 0.1668, 0.1672, 0.0507], ["Si", 0.3335, 0.5001, 0.0511], ["Si", 0.5006, 0.8337, 0.0508], ["Si", 0.5005, 0.3341, 0.0508], ["Si", 0.6669, 0.6673, 0.0506], ["Si", 0.8334, 0.0, 0.0501], ["Si", 0.6665, 0.166, 0.0499], ["Si", 0.833, 0.5, 0.0501], ["Si", 0.9999, 0.8338, 0.0505], ["Si", 0.9994, 0.3336, 0.0496], ["C", 0.1667, 0.5, 0.0631], ["C", 0.3333, 0.8333, 0.0631], ["C", 0.1667, 1.0, 0.0631], ["C", 0.3333, 0.3333, 0.0631], ["C", 0.5, 0.6667, 0.0631], ["C", 0.5, 0.1667, 0.0631], ["C", 0.6667, 0.5, 0.0631], ["C", 0.8333, 0.8333, 0.0631], ["C", 0.6667, 1.0, 0.0631], ["C", 0.8333, 0.3333, 0.0631], ["C", 0.0, 0.6667, 0.0631], ["C", 0.0, 0.1667, 0.0631], ["Si", 0.1667, 0.5, 0.1011], ["Si", 0.3333, 0.8333, 0.1011], ["Si", 0.1667, 1.0, 0.1011], ["Si", 0.3333, 0.3333, 0.1011], ["Si", 0.5, 0.6667, 0.1011], ["Si", 0.5, 0.1667, 0.1011], ["Si", 0.6667, 0.5, 0.1011], ["Si", 0.8333, 0.8333, 0.1011], ["Si", 0.6667, 1.0, 0.1011], ["Si", 0.8333, 0.3333, 0.1011], ["Si", 0.0, 0.6667, 0.1011], ["Si", 0.0, 0.1667, 0.1011], ["C", 0.1667, 0.6667, 0.1138], ["C", 0.3333, 0.0, 0.1138], ["C", 0.1667, 0.1667, 0.1138], ["C", 0.3333, 0.5, 0.1138], ["C", 0.5, 0.8333, 0.1138], ["C", 0.5, 0.3333, 0.1138], ["C", 0.6667, 0.6667, 0.1138], ["C", 0.8333, 0.0, 0.1138], ["C", 0.6667, 0.1667, 0.1138], ["C", 0.8333, 0.5, 0.1138], ["C", 0.0, 0.8333, 0.1138], ["C", 0.0, 0.3333, 0.1138], ["Si", 0.1667, 0.6667, 0.1517], ["Si", 0.3333, 0.0, 0.1517], ["Si", 0.1667, 0.1667, 0.1517], ["Si", 0.3333, 0.5, 0.1517], ["Si", 0.5, 0.8333, 0.1517], ["Si", 0.5, 0.3333, 0.1517], ["Si", 0.6667, 0.6667, 0.1517], ["Si", 0.8333, 0.0, 0.1517], ["Si", 0.6667, 0.1667, 0.1517], ["Si", 0.8333, 0.5, 0.1517], ["Si", 0.0, 0.8333, 0.1517], ["Si", 0.0, 0.3333, 0.1517], ["C", 1.0, 0.5, 0.1642], ["C", 0.1667, 0.8333, 0.1642], ["C", 0.0, 0.0, 0.1642], ["C", 0.1667, 0.3333, 0.1642], ["C", 0.3333, 0.6667, 0.1642], ["C", 0.3333, 0.1667, 0.1642], ["C", 0.5, 0.5, 0.1642], ["C", 0.6667, 0.8333, 0.1642], ["C", 0.5, 1.0, 0.1642], ["C", 0.6667, 0.3333, 0.1642], ["C", 0.8333, 0.6667, 0.1642], ["C", 0.8333, 0.1667, 0.1642], ["Si", 1.0, 0.5, 0.2023], ["Si", 0.1667, 0.8333, 0.2023], ["Si", 0.0, 0.0, 0.2023], ["Si", 0.1667, 0.3333, 0.2023], ["Si", 0.3333, 0.6667, 0.2023], ["Si", 0.3333, 0.1667, 0.2023], ["Si", 0.5, 0.5, 0.2023], ["Si", 0.6667, 0.8333, 0.2023], ["Si", 0.5, 1.0, 0.2023], ["Si", 0.6667, 0.3333, 0.2023], ["Si", 0.8333, 0.6667, 0.2023], ["Si", 0.8333, 0.1667, 0.2023], ["C", 0.1667, 0.6667, 0.2149], ["C", 0.3333, 0.0, 0.2149], ["C", 0.1667, 0.1667, 0.2149], ["C", 0.3333, 0.5, 0.2149], ["C", 0.5, 0.8333, 0.2149], ["C", 0.5, 0.3333, 0.2149], ["C", 0.6667, 0.6667, 0.2149], ["C", 0.8333, 0.0, 0.2149], ["C", 0.6667, 0.1667, 0.2149], ["C", 0.8333, 0.5, 0.2149], ["C", 0.0, 0.8333, 0.2149], ["C", 0.0, 0.3333, 0.2149], ["H", 0.1667, 0.6667, 0.2364], ["H", 0.3333, 0.0, 0.2364], ["H", 0.1667, 0.1667, 0.2364], ["H", 0.3333, 0.5, 0.2364], ["H", 0.5, 0.8333, 0.2364], ["H", 0.5, 0.3333, 0.2364], ["H", 0.6667, 0.6667, 0.2364], ["H", 0.8333, 0.0, 0.2364], ["H", 0.6667, 0.1667, 0.2364], ["H", 0.8333, 0.5, 0.2364], ["H", 0.0, 0.8333, 0.2364], ["H", 0.0, 0.3333, 0.2364], ["O", 0.6429, 0.3177, 0.9668], ["O", 0.5016, 0.5157, 0.9681], ["O", 0.3249, 0.7153, 0.838], ["Nb", 0.2582, 0.5015, 0.7557], ["Zr", 0.4722, 0.4418, 0.7012], ["Zr", 0.2978, 0.6393, 0.6712], ["O", 0.3877, 0.0114, 0.6409], ["O", 0.1697, 0.4873, 0.6274], ["Nb", 0.0198, 0.3781, 0.8894], ["Nb", 0.5543, 0.9618, 0.7076], ["Zr", 0.6553, 0.8439, 0.6235], ["O", 0.6439, 0.4797, 0.7284], ["O", 0.9877, 0.6542, 0.7308], ["O", 0.9692, 0.0663, 0.75], ["O", 0.4909, 0.4922, 0.5815], ["O", 0.254, 0.755, 0.9261], ["O", 0.4718, 0.6479, 0.9273], ["O", 0.1325, 0.0021, 0.6301], ["O", 0.2727, 0.515, 0.7944], ["Zr", 0.8981, 0.1948, 0.7315], ["Nb", 0.0668, 0.7765, 0.7962], ["O", 0.0747, 0.3591, 0.7507], ["O", 0.1284, 0.9097, 0.8199], ["Nb", 0.5068, 0.1765, 0.6599], ["Nb", 0.1906, 0.5564, 0.8257], ["Nb", 0.168, 0.1581, 0.6102], ["O", 0.9554, 0.7471, 0.6739], ["O", 0.3374, 0.6671, 0.9695], ["O", 0.8813, 0.3471, 0.6382], ["O", 0.825, 0.1423, 0.965], ["O", 0.6277, 0.1193, 0.6802], ["O", 0.604, 0.9664, 0.922], ["Zr", 0.9632, 0.5685, 0.6591], ["Zr", 0.0221, 0.6771, 0.9374], ["Nb", 0.3116, 0.4179, 0.9367], ["O", 0.8622, 0.2, 0.5836], ["O", 0.5604, 0.6092, 0.6262], ["O", 0.3764, 0.4519, 0.7368], ["Zr", 0.3589, 0.5247, 0.6103], ["O", 0.1945, 0.3593, 0.9677], ["Nb", 0.7733, 0.4528, 0.8908], ["O", 0.6616, 0.8279, 0.9665], ["O", 0.1545, 0.8489, 0.9669], ["O", 0.8443, 0.5878, 0.6279], ["O", 0.9176, 0.7903, 0.7747], ["O", 0.6444, 0.2758, 0.9099], ["O", 0.7993, 0.4434, 0.686], ["O", 0.3308, 0.6688, 0.5838], ["O", 0.4159, 0.7427, 0.634], ["O", 0.1256, 0.7333, 0.6323], ["O", 0.9953, 0.5309, 0.9051], ["Zr", 0.8413, 0.1444, 0.6568], ["O", 0.6614, 0.8351, 0.584], ["O", 0.6991, 0.0071, 0.7316], ["O", 0.0492, 0.5983, 0.8129], ["O", 0.3617, 0.0703, 0.9256], ["O", 0.3061, 0.1636, 0.5833], ["O", 0.7983, 0.8699, 0.9228], ["O", 0.2066, 0.2115, 0.926], ["Nb", 0.9596, 0.8958, 0.7422], ["O", 0.1386, 0.9471, 0.7272], ["O", 0.8334, 0.6799, 0.9671], ["O", 0.4758, 0.9627, 0.9671], ["O", 0.1969, 0.4472, 0.9131], ["O", 0.3439, 0.4902, 0.681], ["Nb", 0.8006, 0.7794, 0.6761], ["O", 0.824, 0.8181, 0.7147], ["O", 0.931, 0.204, 0.6938], ["O", 0.4284, 0.2465, 0.6856], ["Zr", 0.3241, 0.8478, 0.6121], ["O", 0.4875, 0.4029, 0.9244], ["O", 0.3428, 0.1768, 0.9684], ["O", 0.3111, 0.324, 0.6264], ["O", 0.6971, 0.5035, 0.8661], ["O", 0.8249, 0.6711, 0.5829], ["Nb", 0.7922, 0.0345, 0.9317], ["O", 0.2046, 0.8289, 0.7699], ["O", 0.7532, 0.9317, 0.6707], ["O", 0.6814, 0.036, 0.6303], ["O", 0.6618, 0.3539, 0.5828], ["O", 0.0252, 0.0185, 0.9669], ["O", 0.0028, 0.1851, 0.6283], ["O", 0.8042, 0.5953, 0.9198], ["O", 0.64, 0.6025, 0.6794], ["Nb", 0.5117, 0.2479, 0.9366], ["O", 0.4805, 0.7786, 0.695], ["O", 0.0036, 0.5345, 0.966], ["O", 0.8507, 0.3453, 0.8713], ["O", 0.8342, 0.8297, 0.6342], ["Nb", 0.2058, 0.8055, 0.728], ["O", 0.9187, 0.1904, 0.9077], ["O", 0.4667, 0.976, 0.584], ["Nb", 0.1719, 0.0324, 0.9408], ["Nb", 0.4248, 0.8005, 0.9405], ["O", 0.5916, 0.3262, 0.6369], ["O", 0.4142, 0.9677, 0.728], ["Nb", 0.9945, 0.3535, 0.6085], ["O", 0.1665, 0.3394, 0.5836], ["O", 0.0014, 0.493, 0.583], ["O", 0.0634, 0.8738, 0.9203], ["O", 0.8037, 0.3188, 0.7383], ["O", 0.1254, 0.4212, 0.8569], ["O", 0.2669, 0.6612, 0.7402], ["O", 0.1589, 0.8304, 0.5839], ["Nb", 0.8125, 0.4794, 0.7222], ["Zr", 0.6534, 0.4908, 0.6091], ["O", 0.0914, 0.517, 0.6779], ["Zr", 0.9867, 0.7975, 0.6129], ["Zr", 0.6729, 0.6665, 0.9399], ["O", 0.2342, 0.7789, 0.6929], ["O", 0.0074, 0.9926, 0.5843]]}, "structure_after_r2scan": {"lattice_angstrom": [[9.228, 5.328, 0.0], [-9.228, 5.328, 0.0], [0.0, 0.0, 49.796]], "sites_fractional": [["Si", 0.0025, 0.5018, 0.5491], ["Si", 0.166, 0.8342, 0.5504], ["Si", 0.0016, 0.0005, 0.5515], ["Si", 0.1687, 0.3348, 0.5493], ["Si", 0.3343, 0.668, 0.5498], ["Si", 0.3318, 0.1672, 0.5501], ["Si", 0.5018, 0.4986, 0.549], ["Si", 0.6666, 0.8342, 0.5511], ["Si", 0.4957, 0.9966, 0.552], ["Si", 0.6669, 0.3349, 0.5506], ["Si", 0.8332, 0.6671, 0.5508], ["Si", 0.8382, 0.1713, 0.5509], ["C", 0.1682, 0.6691, 0.5375], ["C", 0.3328, 0.0007, 0.5382], ["C", 0.1655, 0.167, 0.5376], ["C", 0.3351, 0.5013, 0.5376], ["C", 0.501, 0.8342, 0.538], ["C", 0.4998, 0.3317, 0.5373], ["C", 0.6678, 0.668, 0.538], ["C", 0.8347, 0.0015, 0.539], ["C", 0.6663, 0.1655, 0.5397], ["C", 0.8346, 0.5013, 0.5379], ["C", 0.9994, 0.8337, 0.5383], ["C", 0.0026, 0.3355, 0.5369], ["Si", 0.167, 0.6673, 0.4997], ["Si", 0.3334, 0.0001, 0.5001], ["Si", 0.166, 0.1664, 0.4998], ["Si", 0.3336, 0.5002, 0.4996], ["Si", 0.5004, 0.8337, 0.5001], ["Si", 0.4998, 0.3326, 0.4997], ["Si", 0.6671, 0.6672, 0.4999], ["Si", 0.8337, 0.0003, 0.5004], ["Si", 0.6663, 0.166, 0.5006], ["Si", 0.8336, 0.5004, 0.4999], ["Si", 0.9998, 0.8334, 0.5001], ["Si", 0.0004, 0.3335, 0.4994], ["C", 0.1667, 0.5, 0.4872], ["C", 0.3333, 0.8333, 0.4872], ["C", 0.1667, 1.0, 0.4872], ["C", 0.3333, 0.3333, 0.4872], ["C", 0.5, 0.6667, 0.4872], ["C", 0.5, 0.1667, 0.4872], ["C", 0.6667, 0.5, 0.4872], ["C", 0.8333, 0.8333, 0.4872], ["C", 0.6667, 1.0, 0.4872], ["C", 0.8333, 0.3333, 0.4872], ["C", 0.0, 0.6667, 0.4872], ["C", 0.0, 0.1667, 0.4872], ["Si", 0.1667, 0.5, 0.4492], ["Si", 0.3333, 0.8333, 0.4492], ["Si", 0.1667, 1.0, 0.4492], ["Si", 0.3333, 0.3333, 0.4492], ["Si", 0.5, 0.6667, 0.4492], ["Si", 0.5, 0.1667, 0.4492], ["Si", 0.6667, 0.5, 0.4492], ["Si", 0.8333, 0.8333, 0.4492], ["Si", 0.6667, 1.0, 0.4492], ["Si", 0.8333, 0.3333, 0.4492], ["Si", 0.0, 0.6667, 0.4492], ["Si", 0.0, 0.1667, 0.4492], ["C", 0.1667, 0.6667, 0.4365], ["C", 0.3333, 0.0, 0.4365], ["C", 0.1667, 0.1667, 0.4365], ["C", 0.3333, 0.5, 0.4365], ["C", 0.5, 0.8333, 0.4365], ["C", 0.5, 0.3333, 0.4365], ["C", 0.6667, 0.6667, 0.4365], ["C", 0.8333, 0.0, 0.4365], ["C", 0.6667, 0.1667, 0.4365], ["C", 0.8333, 0.5, 0.4365], ["C", 0.0, 0.8333, 0.4365], ["C", 0.0, 0.3333, 0.4365], ["Si", 0.1667, 0.6667, 0.3986], ["Si", 0.3333, 0.0, 0.3986], ["Si", 0.1667, 0.1667, 0.3986], ["Si", 0.3333, 0.5, 0.3986], ["Si", 0.5, 0.8333, 0.3986], ["Si", 0.5, 0.3333, 0.3986], ["Si", 0.6667, 0.6667, 0.3986], ["Si", 0.8333, 0.0, 0.3986], ["Si", 0.6667, 0.1667, 0.3986], ["Si", 0.8333, 0.5, 0.3986], ["Si", 0.0, 0.8333, 0.3986], ["Si", 0.0, 0.3333, 0.3986], ["C", 1.0, 0.5, 0.3861], ["C", 0.1667, 0.8333, 0.3861], ["C", 0.0, 0.0, 0.3861], ["C", 0.1667, 0.3333, 0.3861], ["C", 0.3333, 0.6667, 0.3861], ["C", 0.3333, 0.1667, 0.3861], ["C", 0.5, 0.5, 0.3861], ["C", 0.6667, 0.8333, 0.3861], ["C", 0.5, 1.0, 0.3861], ["C", 0.6667, 0.3333, 0.3861], ["C", 0.8333, 0.6667, 0.3861], ["C", 0.8333, 0.1667, 0.3861], ["Si", 1.0, 0.5, 0.3481], ["Si", 0.1667, 0.8333, 0.3481], ["Si", 0.0, 0.0, 0.3481], ["Si", 0.1667, 0.3333, 0.3481], ["Si", 0.3333, 0.6667, 0.3481], ["Si", 0.3333, 0.1667, 0.3481], ["Si", 0.5, 0.5, 0.3481], ["Si", 0.6667, 0.8333, 0.3481], ["Si", 0.5, 1.0, 0.3481], ["Si", 0.6667, 0.3333, 0.3481], ["Si", 0.8333, 0.6667, 0.3481], ["Si", 0.8333, 0.1667, 0.3481], ["C", 0.1667, 0.6667, 0.3354], ["C", 0.3333, 0.0, 0.3354], ["C", 0.1667, 0.1667, 0.3354], ["C", 0.3333, 0.5, 0.3354], ["C", 0.5, 0.8333, 0.3354], ["C", 0.5, 0.3333, 0.3354], ["C", 0.6667, 0.6667, 0.3354], ["C", 0.8333, 0.0, 0.3354], ["C", 0.6667, 0.1667, 0.3354], ["C", 0.8333, 0.5, 0.3354], ["C", 0.0, 0.8333, 0.3354], ["C", 0.0, 0.3333, 0.3354], ["H", 0.1667, 0.6667, 0.3139], ["H", 0.3333, 0.0, 0.3139], ["H", 0.1667, 0.1667, 0.3139], ["H", 0.3333, 0.5, 0.3139], ["H", 0.5, 0.8333, 0.3139], ["H", 0.5, 0.3333, 0.3139], ["H", 0.6667, 0.6667, 0.3139], ["H", 0.8333, 0.0, 0.3139], ["H", 0.6667, 0.1667, 0.3139], ["H", 0.8333, 0.5, 0.3139], ["H", 0.0, 0.8333, 0.3139], ["H", 0.0, 0.3333, 0.3139], ["Si", 0.0008, 0.5054, 0.9986], ["Si", 0.1659, 0.8367, 0.9998], ["Si", 0.0032, 0.0028, 0.9997], ["Si", 0.1704, 0.3369, 0.0006], ["Si", 0.334, 0.6666, 0.002], ["Si", 0.3363, 0.1697, 0.0012], ["Si", 0.4999, 0.503, 0.0009], ["Si", 0.6672, 0.8334, 0.9995], ["Si", 0.4956, 0.9925, 0.9993], ["Si", 0.6637, 0.3306, 0.9999], ["Si", 0.8331, 0.6686, 0.0], ["Si", 0.8319, 0.1628, 0.9985], ["C", 0.1668, 0.6695, 0.0124], ["C", 0.3337, 0.0007, 0.0125], ["C", 0.1681, 0.1689, 0.0127], ["C", 0.3336, 0.5006, 0.0139], ["C", 0.5018, 0.8327, 0.0132], ["C", 0.5013, 0.3361, 0.013], ["C", 0.6674, 0.6683, 0.0127], ["C", 0.8348, 1.0, 0.0119], ["C", 0.6651, 0.1634, 0.0113], ["C", 0.8318, 0.4993, 0.0117], ["C", 0.9997, 0.8348, 0.0126], ["C", 0.9992, 0.3345, 0.0105], ["Si", 0.1663, 0.6673, 0.0504], ["Si", 0.3334, 0.9997, 0.0505], ["Si", 0.1667, 0.1669, 0.0506], ["Si", 0.3335, 0.4999, 0.0511], ["Si", 0.5007, 0.8335, 0.0507], ["Si", 0.5004, 0.334, 0.0507], ["Si", 0.6668, 0.6671, 0.0505], ["Si", 0.8335, 0.9997, 0.0502], ["Si", 0.6663, 0.1656, 0.0499], ["Si", 0.8329, 0.4997, 0.0501], ["Si", 0.9998, 0.8336, 0.0504], ["Si", 0.9994, 0.3335, 0.0497], ["C", 0.1667, 0.5, 0.0631], ["C", 0.3333, 0.8333, 0.0631], ["C", 0.1667, 1.0, 0.0631], ["C", 0.3333, 0.3333, 0.0631], ["C", 0.5, 0.6667, 0.0631], ["C", 0.5, 0.1667, 0.0631], ["C", 0.6667, 0.5, 0.0631], ["C", 0.8333, 0.8333, 0.0631], ["C", 0.6667, 1.0, 0.0631], ["C", 0.8333, 0.3333, 0.0631], ["C", 0.0, 0.6667, 0.0631], ["C", 0.0, 0.1667, 0.0631], ["Si", 0.1667, 0.5, 0.1011], ["Si", 0.3333, 0.8333, 0.1011], ["Si", 0.1667, 1.0, 0.1011], ["Si", 0.3333, 0.3333, 0.1011], ["Si", 0.5, 0.6667, 0.1011], ["Si", 0.5, 0.1667, 0.1011], ["Si", 0.6667, 0.5, 0.1011], ["Si", 0.8333, 0.8333, 0.1011], ["Si", 0.6667, 1.0, 0.1011], ["Si", 0.8333, 0.3333, 0.1011], ["Si", 0.0, 0.6667, 0.1011], ["Si", 0.0, 0.1667, 0.1011], ["C", 0.1667, 0.6667, 0.1138], ["C", 0.3333, 0.0, 0.1138], ["C", 0.1667, 0.1667, 0.1138], ["C", 0.3333, 0.5, 0.1138], ["C", 0.5, 0.8333, 0.1138], ["C", 0.5, 0.3333, 0.1138], ["C", 0.6667, 0.6667, 0.1138], ["C", 0.8333, 0.0, 0.1138], ["C", 0.6667, 0.1667, 0.1138], ["C", 0.8333, 0.5, 0.1138], ["C", 0.0, 0.8333, 0.1138], ["C", 0.0, 0.3333, 0.1138], ["Si", 0.1667, 0.6667, 0.1517], ["Si", 0.3333, 0.0, 0.1517], ["Si", 0.1667, 0.1667, 0.1517], ["Si", 0.3333, 0.5, 0.1517], ["Si", 0.5, 0.8333, 0.1517], ["Si", 0.5, 0.3333, 0.1517], ["Si", 0.6667, 0.6667, 0.1517], ["Si", 0.8333, 0.0, 0.1517], ["Si", 0.6667, 0.1667, 0.1517], ["Si", 0.8333, 0.5, 0.1517], ["Si", 0.0, 0.8333, 0.1517], ["Si", 0.0, 0.3333, 0.1517], ["C", 1.0, 0.5, 0.1642], ["C", 0.1667, 0.8333, 0.1642], ["C", 0.0, 0.0, 0.1642], ["C", 0.1667, 0.3333, 0.1642], ["C", 0.3333, 0.6667, 0.1642], ["C", 0.3333, 0.1667, 0.1642], ["C", 0.5, 0.5, 0.1642], ["C", 0.6667, 0.8333, 0.1642], ["C", 0.5, 1.0, 0.1642], ["C", 0.6667, 0.3333, 0.1642], ["C", 0.8333, 0.6667, 0.1642], ["C", 0.8333, 0.1667, 0.1642], ["Si", 1.0, 0.5, 0.2023], ["Si", 0.1667, 0.8333, 0.2023], ["Si", 0.0, 0.0, 0.2023], ["Si", 0.1667, 0.3333, 0.2023], ["Si", 0.3333, 0.6667, 0.2023], ["Si", 0.3333, 0.1667, 0.2023], ["Si", 0.5, 0.5, 0.2023], ["Si", 0.6667, 0.8333, 0.2023], ["Si", 0.5, 1.0, 0.2023], ["Si", 0.6667, 0.3333, 0.2023], ["Si", 0.8333, 0.6667, 0.2023], ["Si", 0.8333, 0.1667, 0.2023], ["C", 0.1667, 0.6667, 0.2149], ["C", 0.3333, 0.0, 0.2149], ["C", 0.1667, 0.1667, 0.2149], ["C", 0.3333, 0.5, 0.2149], ["C", 0.5, 0.8333, 0.2149], ["C", 0.5, 0.3333, 0.2149], ["C", 0.6667, 0.6667, 0.2149], ["C", 0.8333, 0.0, 0.2149], ["C", 0.6667, 0.1667, 0.2149], ["C", 0.8333, 0.5, 0.2149], ["C", 0.0, 0.8333, 0.2149], ["C", 0.0, 0.3333, 0.2149], ["H", 0.1667, 0.6667, 0.2364], ["H", 0.3333, 0.0, 0.2364], ["H", 0.1667, 0.1667, 0.2364], ["H", 0.3333, 0.5, 0.2364], ["H", 0.5, 0.8333, 0.2364], ["H", 0.5, 0.3333, 0.2364], ["H", 0.6667, 0.6667, 0.2364], ["H", 0.8333, 0.0, 0.2364], ["H", 0.6667, 0.1667, 0.2364], ["H", 0.8333, 0.5, 0.2364], ["H", 0.0, 0.8333, 0.2364], ["H", 0.0, 0.3333, 0.2364], ["O", 0.6441, 0.3162, 0.9669], ["O", 0.4996, 0.5132, 0.968], ["O", 0.3482, 0.6745, 0.8355], ["Nb", 0.2416, 0.4416, 0.7538], ["Zr", 0.4636, 0.3857, 0.7032], ["Zr", 0.2538, 0.5364, 0.6713], ["O", 0.3945, 0.9855, 0.6414], ["O", 0.1935, 0.4962, 0.6291], ["Nb", 0.0227, 0.3607, 0.8911], ["Nb", 0.5698, 0.8927, 0.697], ["Zr", 0.673, 0.8582, 0.6236], ["O", 0.6293, 0.4023, 0.7291], ["O", 0.9531, 0.6013, 0.7306], ["O", 0.949, 0.978, 0.7468], ["O", 0.5041, 0.4951, 0.582], ["O", 0.2571, 0.75, 0.9256], ["O", 0.4774, 0.6483, 0.9272], ["O", 0.1513, 0.0043, 0.6288], ["O", 0.2516, 0.4674, 0.7919], ["Zr", 0.8843, 0.1151, 0.7312], ["Nb", 0.0922, 0.7464, 0.7917], ["O", 0.0735, 0.2753, 0.7489], ["O", 0.1747, 0.8986, 0.8111], ["Nb", 0.5182, 0.1477, 0.6599], ["Nb", 0.1976, 0.5206, 0.8257], ["Nb", 0.1833, 0.163, 0.61], ["O", 0.9427, 0.72, 0.6764], ["O", 0.3387, 0.6644, 0.9693], ["O", 0.8931, 0.3627, 0.6331], ["O", 0.8247, 0.1408, 0.9655], ["O", 0.6389, 0.0906, 0.6801], ["O", 0.6093, 0.9612, 0.9223], ["Zr", 0.9737, 0.5594, 0.6595], ["Zr", 0.0264, 0.6716, 0.9373], ["Nb", 0.3155, 0.4136, 0.9376], ["O", 0.8698, 0.2001, 0.5834], ["O", 0.5828, 0.6143, 0.6279], ["O", 0.3858, 0.4161, 0.7395], ["Zr", 0.3845, 0.5405, 0.6099], ["O", 0.1937, 0.3552, 0.9677], ["Nb", 0.7792, 0.4398, 0.8915], ["O", 0.6669, 0.8314, 0.9661], ["O", 0.1559, 0.8475, 0.9667], ["O", 0.8338, 0.5923, 0.6336], ["O", 0.9273, 0.74, 0.7736], ["O", 0.6439, 0.2654, 0.9104], ["O", 0.8004, 0.409, 0.6841], ["O", 0.3311, 0.665, 0.583], ["O", 0.442, 0.7488, 0.6307], ["O", 0.1166, 0.72, 0.6311], ["O", 0.9964, 0.514, 0.9069], ["Zr", 0.8834, 0.1862, 0.659], ["O", 0.6651, 0.8347, 0.5841], ["O", 0.6732, 0.936, 0.7279], ["O", 0.0686, 0.5812, 0.8131], ["O", 0.361, 0.0636, 0.9259], ["O", 0.3154, 0.1684, 0.5828], ["O", 0.7997, 0.8586, 0.9227], ["O", 0.2121, 0.2085, 0.9262], ["Nb", 0.9402, 0.8073, 0.7376], ["O", 0.1223, 0.8767, 0.7217], ["O", 0.8316, 0.675, 0.967], ["O", 0.4766, 0.9608, 0.9668], ["O", 0.2044, 0.4456, 0.9136], ["O", 0.3044, 0.4, 0.6856], ["Nb", 0.772, 0.7214, 0.6726], ["O", 0.7907, 0.7518, 0.7122], ["O", 0.9282, 0.1271, 0.6941], ["O", 0.428, 0.1989, 0.6863], ["Zr", 0.3231, 0.8294, 0.6109], ["O", 0.4918, 0.3992, 0.9249], ["O", 0.3437, 0.1745, 0.9683], ["O", 0.3308, 0.3351, 0.6252], ["O", 0.7059, 0.4892, 0.8661], ["O", 0.8318, 0.6663, 0.5842], ["Nb", 0.7923, 0.0207, 0.934], ["O", 0.2133, 0.7738, 0.7626], ["O", 0.7001, 0.8657, 0.6723], ["O", 0.7262, 0.0569, 0.6331], ["O", 0.6687, 0.3518, 0.5829], ["O", 0.0221, 0.0153, 0.9665], ["O", 0.0253, 0.1999, 0.6289], ["O", 0.8093, 0.5879, 0.9193], ["O", 0.6185, 0.5388, 0.6791], ["Nb", 0.5124, 0.2413, 0.9372], ["O", 0.4376, 0.7001, 0.6918], ["O", 0.0052, 0.5319, 0.9662], ["O", 0.8591, 0.3349, 0.872], ["O", 0.8509, 0.8428, 0.6362], ["Nb", 0.2116, 0.756, 0.722], ["O", 0.9221, 0.1779, 0.9097], ["O", 0.4682, 0.9704, 0.5844], ["Nb", 0.1721, 0.0263, 0.941], ["Nb", 0.4282, 0.7975, 0.9406], ["O", 0.5915, 0.3018, 0.6374], ["O", 0.3947, 0.8978, 0.7134], ["Nb", 0.008, 0.354, 0.6058], ["O", 0.1742, 0.341, 0.5833], ["O", 0.0132, 0.4963, 0.5822], ["O", 0.0657, 0.8695, 0.92], ["O", 0.8144, 0.2621, 0.7355], ["O", 0.1277, 0.3981, 0.8579], ["O", 0.2286, 0.5804, 0.7335], ["O", 0.1596, 0.8266, 0.5837], ["Nb", 0.8026, 0.417, 0.7211], ["Zr", 0.6537, 0.4754, 0.6111], ["O", 0.0392, 0.4046, 0.674], ["Zr", 0.9909, 0.7977, 0.6134], ["Zr", 0.6762, 0.6588, 0.9396], ["O", 0.1644, 0.6682, 0.6866], ["O", 0.0148, 0.0003, 0.5847]]}, "definitions": "The barrier for holes is the channel's valence edge less the insulator's, and that for electrons is the insulator's conduction edge less the channel's. By our own rule, the glass's valence edge passes over one filled level for every 20 anions, which in oxides usually puts it 0.2 to 0.7 eV under the highest, and with nitrogen can put it further. Its conduction edge passes over up to as many empty levels that are spread over fewer than ten atoms.", "run_times": ["r²SCAN and HSE06 on the channel's crystal (8 atoms): 8 s on 16 vCPUs (Intel Xeon).", "melt, quench and vibrations of the glass with PET-MAD, 6 runs (99 atoms): 1,714 to 1,851 s each on 4 vCPUs (AMD EPYC).", "r²SCAN relaxation of the glass in the DFT code, 6 runs (99 atoms): 218 to 491 s each on 16 vCPUs (Intel Xeon).", "levels of the glass in the DFT code, once with HSE06 and twice with dielectric-dependent PBE0, 6 runs (99 atoms): 232 to 501 s each on 16 vCPUs (AMD EPYC, Intel Xeon).", "melt and quench of the insulator on the channel with PET-MAD, 10 runs (279 atoms): 775 to 1,324 s each on 16 vCPUs (AMD EPYC, Intel Xeon).", "r²SCAN relaxation of the stack in the DFT code, 10 runs (375 atoms): 200 to 402 s each on 16 vCPUs (AMD EPYC, Intel Xeon)."]}